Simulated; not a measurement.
{"formula": "Ba2Pt4In3Ge", "space_group": "P-4m2", "property": "Bader charges", "method": {"name": "r²SCAN, with Bader's analysis of the density", "program": "our DFT code", "known_error": "In our tests on over 100 crystals, our DFT code's and VASP's mean charges of an element differed by 0.01 e in the median, and by about 0.3 e at most, in perchlorates, where our DFT code's match a calculation with all the electrons."}, "notes": ["Sites are numbered by element in the order of the structure's list, and are given only where an element's atoms differ by 0.05 e or more.", "A Bader charge is not an oxidation state: in a salt it's usually smaller, and in an alloy it also counts how the atoms share the space.", "Our own script averages the atoms' charges, and gives any maximum of the density on a bond between two like atoms of a non-metal or metalloid to those atoms.", "Electrons between the atoms, as in an electride, count as an atom's unless the density has a maximum there.", "The values leave out spin–orbit coupling."], "structure": {"cell": {"a": 4.785, "c": 10.347}, "sites": [["Ba", "2g", 0, 0.5, 0.2443], ["Pt", "1a", 0, 0, 0], ["Pt", "1b", 0.5, 0.5, 0], ["Pt", "2g", 0, 0.5, 0.6122], ["In", "1c", 0.5, 0.5, 0.5], ["In", "2g", 0, 0.5, 0.8756], ["Ge", "1d", 0, 0, 0.5]], "relaxed_in": "r²SCAN", "starting_structure": "a calculated one from the Alexandria database"}, "values": {"mean_charges_e": {"Ba": 1.33, "Pt": -1.14, "In": 0.58, "Ge": 0.14}, "charges_of_unlike_sites_e": {"Pt1": -1.03, "Pt2": -1.03, "Pt3": -1.24}, "mean_basin_volumes_Å3": {"Ba": 25.4, "Pt": 27.0, "In": 19.4, "Ge": 19.6}}, "ground_state": {"method": "r²SCAN", "program": "our DFT code", "energy_above_hull_meV_per_atom": 61, "magnetic_order": "none"}, "run_times": {"this_property": ["Our DFT code, r²SCAN single point with Bader charges (10 atoms, 384 k-points): 76 s on 4 vCPUs (Intel Xeon)."]}}